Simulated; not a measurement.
{"formula": "UAsSe", "space_group": "P4/nmm", "property": "band gap", "method": {"name": "HSE06, without phonons or spin–orbit coupling", "program": "dft", "known_error": "In our tests HSE06 left no gap in two magnets that are measured to have one of about 1 eV or more."}, "notes": ["The calculation keeps the crystal's symmetry, so it could miss a gap that needs orbitals or charges to order, or atoms to pair.", "The remaining notes are on the crystal's structure and ground state.", "A partly filled 5f shell has several states in r²SCAN, and a calculation can end in one that is up to 0.1 eV per atom above the lowest, with another gap and another ranking of the magnetic orders. In our tests, r²SCAN's volumes for metals with moments on uranium ran from 4% too small to 7% too large.", "DFT can miss strong correlation in the 5f bands of uranium, so the real states at the Fermi level may be quite different.", "r²SCAN can give a metal moments that are too large, or that the real one lacks, and can choose the wrong order."], "caution": "Some of these results are doubtful; see the notes after them.", "values": {"band_gap_eV": 0.0}, "measured": ["Measured: band gap 0 eV (PbFCl type, metallic, no gap)."], "structure": {"origin_choice": 2, "cell": {"a": 4.001, "c": 8.677}, "sites": [["U", "2c", 0.25, 0.25, 0.269], ["As", "2a", 0.75, 0.25, 0], ["Se", "2c", 0.25, 0.25, 0.6289]], "relaxed_in": "r²SCAN", "starting_structure": "a measured one from the Crystallography Open Database"}, "ground_state": {"method": "r²SCAN", "program": "dft", "energy_above_hull_meV_per_atom": 0, "band_gap_eV": 0.0, "band_gap_with_spin_orbit_eV": 0.0, "magnetic_order": "ferromagnetic", "kind_of_order_is_decided_in_this_method": false}, "notes_on_the_results": {"notes": ["Neither spin has a gap at the Fermi level in HSE06.", "HSE06's state is the lower of two that were found with the d or f orbitals filled differently, by 3 meV per atom.", "The remaining notes are on the crystal's structure and ground state.", "The ground state's moments on uranium are the spins alone, without the orbital moments that spin–orbit coupling brings. The real moments on uranium, and their order, may be quite different, and in many such metals they vanish.", "The magnetic order is undecided, since the lowest states are too close to rank with confidence."]}, "run_times": {"this_property": ["HSE06 single point with band energies, 4 runs (6 atoms, 147 k-points, bands at 8 k-points, spin-polarised): 4.0 to 8.5 min each on 16 vCPUs (AMD EPYC), summing to 27 min.", "PBEsol+U single point, 3 runs (6 atoms, 16 k-points, spin-polarised): 6 to 11 s each on 4 vCPUs, summing to 24 s.", "PBEsol+U search for the lowest filling of the orbitals (6 atoms, 16 k-points, spin-polarised, light settings): 26 s on 4 vCPUs (Intel Xeon).", "Together these used 7.2 vCPU-hours."]}}